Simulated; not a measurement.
{"formula": "TiSnO3", "space_group": "P4mm", "property": "surface energy and band edges", "of": {"face": "(2 1 0)", "termination": "half a plane of SnO, with TiO2 at 0.85 Å beneath it as cut"}, "method": {"name": "r²SCAN on a slab, with HSE06 for the band edges that are marked so", "program": "dft", "known_error": "In our tests on ten faces, ionisation energies were on average 0.4 eV off in HSE06 and 0.8 in r²SCAN, and up to 1.1 and 1.7 too low (MgO), and seven faces' affinities 0.3 and 0.4 eV off on average, and up to 0.9 and 1.2; the surface energy is untested."}, "notes": ["The cut leaves half of one plane on each side, and a face that ends in a whole plane can have very different values.", "The slab is bare and stoichiometric. A learned potential (PET-OMat) chose its cut and starting positions, from which r²SCAN relaxed it, with its middle held. A reconstruction may have been missed.", "The values leave out spin–orbit coupling.", "The remaining notes are on the crystal's structure and ground state.", "The gap in r²SCAN is typically 20 to 30% too narrow, by our tests."], "caution": "Some of these results are doubtful; see the notes after them.", "structure": {"cell": {"a": 3.805, "c": 4.579}, "sites": [["Ti", "1a", 0, 0, 0], ["Sn", "1b", 0.5, 0.5, 0.4241], ["O", "1a", 0, 0, 0.6272], ["O", "2c", 0.5, 0, 0.1272]], "relaxed_in": "r²SCAN", "starting_structure": "a calculated one from the Alexandria database", "slab": {"atoms": 100, "thickness_A": 17.0, "surface_cell": {"a": 8.51, "b": 9.16, "gamma": 90.0}}}, "values": {"surface_energy_J_per_m2": 0.65, "ionisation_energy_eV": 5.38, "electron_affinity_eV": 4.14, "ionisation_energy_hse06_eV": 5.7, "electron_affinity_hse06_eV": 3.57, "gap_at_face_eV": 1.25, "tensile_surface_stress_averaged_over_directions_N_per_m": 0.6, "outer_atoms_move_out_from_slab_middle_A": {"Sn": -0.15, "O": 0.14}}, "ground_state": {"method": "r²SCAN", "program": "dft", "energy_above_hull_meV_per_atom": 94, "magnetic_order": "none"}, "notes_on_the_results": {"notes": ["Relaxing forms new Ti–O bonds of 1.89 Å in place of severed ones.", "It moves O atoms by up to 1.1 Å, so the values are of a face that has rearranged, and may no longer end as it was cut.", "The cut breaks 7.7 Sn–O (2.34 Å) and 7.7 Ti–O (1.99 Å) bonds per nm², besides 10.3 Sn–O (2.85 Å) contacts, for the two new faces together.", "The remaining notes are on the crystal's structure and ground state.", "Another structure of this formula, one from the Materials Project in space group R-3, lies 83 meV per atom below the crystal."]}, "run_times": {"this_property": ["The learned potential PET-OMat, first guess at the structure, which DFT may not use (5 atoms): 10 s on 4 vCPUs (AMD EPYC).", "The learned potential PET-OMat, screening and relaxations of candidate slabs, 4 runs (at most 128 atoms): from 63 s (1 face) to 7.0 min (12 faces) on 16 vCPUs, summing to 12 min.", "r²SCAN single point, 12 runs: from 9 s (10 atoms, 1,800 k-points) to 60 s (50 atoms, 120 k-points, cell with vacuum) on 16 vCPUs, summing to 6.3 min.", "r²SCAN single point, 9 runs: from 6 s (5 atoms, 210 k-points) to 1.7 min (60 atoms, 6 k-points, cell with vacuum) on 4 vCPUs (Intel Xeon), summing to 4.5 min.", "r²SCAN relaxation in a fixed cell, 8 runs (cell with vacuum): from 22 s (20 atoms, 20 k-points, 7 steps) to 2.3 min (100 atoms, 4 k-points, 9 steps) on 16 vCPUs, summing to 7.9 min.", "r²SCAN single point with band energies, 4 runs (cell with vacuum): from 32 s (30 atoms, 30 k-points, bands at 33 k-points) to 1.8 min (60 atoms, 18 k-points, bands at 21 k-points) on 16 vCPUs, summing to 4.8 min.", "r²SCAN single point with band energies, 2 runs (5 atoms, bands at 1 k-point): 5 s (216 k-points) and 5 s (108 k-points) on 4 vCPUs (Intel Xeon).", "HSE06 single point with band energies (5 atoms, 216 k-points, bands at 1 k-point): 8 s on 16 vCPUs (Intel Xeon).", "HSE06 single point, 4 runs (cell with vacuum): from 20 s (20 atoms, 12 k-points) to 3.0 min (60 atoms, 6 k-points) on 16 vCPUs, summing to 6.1 min.", "Together these used 10 vCPU-hours.", "These runs were for 5 cuts of its faces together."]}}